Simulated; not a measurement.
{"material": "amorphous SiO₂/largely crystalline HfO₂ with an oxide layer of 75% Dy and 25% Cs", "family": "dipole layers between amorphous silica and largely crystalline hafnia", "design": {"dopant": "Dy", "codopant": "Cs", "share": 25}, "added_cations_1e14_per_cm2": {"Cs": 1.81, "Dy": 5.44}, "method": "Learned potentials made this structure. NEP89 quenched the two films, and PET-MAD relaxed them, and then, with every mass set to 25 u, melted the middle of the stack at 5000 K, held it at 3200 K for 4.5 ps, cooled it to 1400 K in 9 ps and then to 100 K, and relaxed it. r²SCAN in our DFT code at 500 eV (PAW, Γ point, dipole correction) then relaxed it for up to 12 steps, towards 0.12 eV/Å. Atoms tagged 0 stayed where the potentials put them, and those tagged 2 moved as one body. The undoped stacks' and crystalline oxides' values were calculated beforehand in our DFT code, with the same PAW files. A threshold shift is the vacuum step of a blank, which is the same stack with a layer of HfO₂, less this stack's. The learned potential is poor for open 4f shells, so it melted Y in place of Dy, and only the DFT relaxation tells the two apart. There Dy is trivalent, with its 4f electrons held in the core, so their levels are left out of the gap.", "check_against_measurements": "This method missed its check: for six elements, differences between mean shifts were 0.32 V off, where 0.25 was allowed and predicting no change gives 0.44. That supports a large change's direction, and not its size. The other quantities are unchecked. No measured shift was compared for Cs. Measured with Dy alone, in other stacks: about −0.25 V from a 1 nm cap, of which an unknown share reached the interface (Van Elshocht et al., Journal of Vacuum Science and Technology B 27, 209, 2009).", "limits": "There is no silicon channel, gate metal or fixed charge, and the layer was put at the interface by hand. The potentials have no explicit long-range electrostatics. PET-MAD's energies favour large dipoles more than r²SCAN's do, so it probably exaggerates differences between layers. The slab's free faces can set its gap. The melt's height is fixed by an assumed volume for each oxide, which the added thickness mostly repeats.", "note": "This is one small glass. Its step scatters from glass to glass by 0.6 to 1.2 V, depending on the layer, so only the mean of many is a prediction. A state's shares are as our DFT code divides it among the atoms, and another division would give other shares.", "caution": "Some of these results are doubtful; see the notes after them.", "zero_of_the_shifts": "The blank only adds HfO₂ to HfO₂, which should shift nothing, yet its vacuum step lies 0.26 ± 0.05 V from that of the stack with no layer, for an unknown cause. So the zero of these shifts is unsure by about that much, and those from the blank were mostly more negative than the measured ones.", "threshold_shift_of_all_cells_V": {"mean": -0.76, "standard_error": 0.079, "cells": 125, "mean_from_the_stack_with_no_layer": -0.489}, "r2SCAN": {"vacuum_step_hafnia_less_silica_eV": 1.008, "slab_gap_eV": 3.202, "highest_filled_state_shares": {"O": 0.94, "Si": 0.0, "Hf": 0.04, "Cs": 0.0, "Dy": 0.02}, "lowest_empty_state_shares": {"O": 0.67, "Si": 0.3, "Hf": 0.0, "Cs": 0.01, "Dy": 0.0}, "threshold_shift_V": -1.742, "largest_force_left_eV_per_angstrom": 0.097, "dopants": {"Cs": {"effective_coordination_number": 8.82, "oxygen_bond_angstrom": 3.2, "share_of_its_oxygens_on_Si": 0.9, "share_of_its_oxygens_on_Hf": 0.2}, "Dy": {"effective_coordination_number": 5.07, "oxygen_bond_angstrom": 2.228, "share_of_its_oxygens_on_Si": 0.41, "share_of_its_oxygens_on_Hf": 0.74}}, "Si_O_Si_bridges": 42, "oxygens_on_one_Si": 12, "O_O_bonds": 0}, "structure_from_the_learned_potentials": {"cell_angstrom": [10.5, 10.5, 30.0], "elements": "O O Si O O O O O O O Si O O O Si Si O O Si Si O O Si Si O O Si O Si Si O Si Si Si Si Si O Si Si O Si O Si O O O O O Si O O O O O O Si O O O O O O O Si O O Si O O O O O O Hf Hf Hf O O O Hf O O O O O Hf O O O Hf Hf Hf O O O Hf O O O O O Hf O O O O O O O Hf O O O O Hf O Hf O O Hf Hf O O O Hf O O O O O Hf O Hf Hf Hf Hf O Hf O O O Hf O Hf Cs Dy Dy Dy O Cs O O Dy O Dy O O O O O O Dy", "tags": "101000101101001011110110100000111000111111111010111100001000001000010111221122212111221111121222212112122121221211111212211122222221111211122221111111111111111111", "positions_angstrom": [[8.389, 8.879, 10.284], [10.096, 2.97, 6.361], [0.81, 9.651, 11.587], [10.276, 7.886, 8.484], [8.275, 9.634, 7.841], [0.673, 5.413, 7.603], [8.501, 5.416, 10.417], [6.567, 9.819, 5.696], [1.178, 6.235, 10.008], [1.698, 1.622, 15.578], [7.968, 6.648, 6.71], [5.729, 8.945, 14.743], [10.433, 0.871, 7.906], [6.603, 4.826, 8.702], [6.344, 8.317, 13.374], [10.237, 1.318, 6.351], [4.184, 3.616, 13.461], [8.294, 2.964, 11.151], [7.093, 3.366, 12.238], [1.553, 5.035, 11.053], [8.426, 7.992, 5.854], [3.709, 1.873, 11.398], [7.5, 3.806, 15.347], [3.906, 7.888, 8.26], [3.898, 6.635, 11.241], [9.047, 0.356, 5.726], [1.273, 0.52, 8.736], [5.052, 3.951, 6.88], [8.095, 9.594, 6.228], [8.754, 8.41, 8.793], [6.347, 6.976, 10.433], [4.952, 7.719, 10.874], [3.146, 2.6, 10.056], [2.573, 0.771, 6.197], [4.541, 2.48, 7.331], [5.128, 10.182, 6.361], [2.033, 9.709, 12.574], [3.308, 1.668, 15.488], [9.02, 9.061, 11.786], [7.88, 8.752, 12.89], [6.882, 5.477, 10.195], [5.36, 8.748, 12.106], [4.459, 2.223, 12.814], [2.74, 4.121, 10.348], [1.88, 5.415, 12.55], [2.347, 10.496, 7.632], [6.076, 2.096, 12.441], [4.578, 6.407, 8.111], [9.313, 3.989, 10.338], [0.191, 4.088, 11.132], [9.027, 3.879, 15.937], [6.256, 4.53, 11.399], [7.896, 7.128, 8.279], [5.435, 1.147, 7.043], [3.135, 2.264, 6.535], [9.962, 4.317, 7.323], [9.842, 10.479, 11.908], [4.354, 2.448, 8.938], [2.32, 7.533, 8.021], [6.473, 6.124, 6.353], [8.878, 5.3, 6.6], [1.109, 0.936, 5.516], [4.34, 8.608, 9.656], [0.96, 6.769, 8.496], [9.624, 3.639, 8.77], [4.681, 8.892, 7.246], [5.628, 5.337, 7.504], [1.85, 1.863, 9.434], [3.78, 10.468, 5.437], [10.421, 8.202, 11.782], [3.92, 1.181, 13.989], [1.086, 9.973, 9.979], [5.832, 5.712, 22.552], [7.086, 2.21, 24.134], [8.414, 4.048, 19.294], [5.92, 2.169, 20.443], [8.555, 5.714, 22.739], [5.832, 2.21, 22.552], [5.794, 0.461, 24.508], [3.427, 7.592, 19.177], [5.793, 7.466, 24.508], [2.105, 9.397, 18.78], [1.694, 8.841, 15.908], [3.423, 7.084, 14.552], [0.54, 3.962, 24.5], [9.671, 7.462, 23.027], [4.21, 7.124, 17.077], [4.779, 0.516, 20.984], [7.167, 3.844, 20.785], [1.679, 10.377, 17.154], [5.901, 6.981, 15.974], [7.089, 9.208, 24.134], [6.843, 2.383, 15.695], [3.307, 2.213, 22.748], [5.835, 9.207, 22.55], [9.669, 3.962, 23.026], [0.54, 0.461, 24.501], [2.039, 7.421, 20.744], [8.556, 9.211, 22.74], [4.685, 3.859, 20.972], [9.84, 7.332, 20.833], [4.419, 7.465, 23.038], [9.924, 4.023, 20.876], [8.236, 7.46, 24.557], [2.981, 3.962, 24.56], [7.365, 7.638, 17.07], [5.793, 3.964, 24.509], [1.927, 4.18, 20.061], [8.234, 3.962, 24.552], [1.831, 9.211, 24.134], [7.201, 0.256, 20.004], [0.539, 7.462, 24.501], [4.804, 9.083, 18.856], [10.15, 0.68, 20.598], [5.733, 5.568, 20.399], [4.155, 5.525, 19.074], [8.943, 0.673, 18.937], [0.582, 5.706, 22.544], [7.088, 7.607, 20.271], [1.833, 5.71, 24.132], [7.088, 5.712, 24.133], [1.643, 6.702, 18.449], [10.295, 0.62, 17.318], [7.061, 5.484, 18.826], [9.67, 0.463, 23.028], [3.304, 9.214, 22.748], [2.98, 0.462, 24.563], [3.305, 5.714, 22.746], [0.579, 2.21, 22.546], [8.236, 0.46, 24.555], [4.42, 0.463, 23.039], [7.44, 2.24, 18.597], [8.342, 7.296, 18.81], [0.774, 2.533, 20.328], [5.878, 9.268, 20.44], [4.421, 3.964, 23.037], [9.266, 9.153, 18.867], [3.199, 3.736, 18.447], [1.925, 2.033, 18.657], [0.581, 9.207, 22.546], [8.552, 2.211, 22.74], [1.833, 2.211, 24.132], [2.979, 7.462, 24.561], [0.757, 5.925, 20.241], [9.733, 6.055, 13.736], [3.287, 9.234, 14.339], [4.032, 5.661, 13.083], [2.238, 6.598, 16.377], [7.664, 3.877, 13.646], [6.558, 0.678, 9.905], [9.902, 2.645, 18.82], [6.57, 5.087, 15.791], [0.294, 2.887, 16.772], [6.234, 6.746, 13.728], [0.586, 9.058, 20.326], [9.652, 5.68, 18.813], [4.658, 7.403, 20.891], [3.671, 0.246, 16.292], [1.942, 4.39, 16.962], [4.776, 2.456, 18.811], [4.049, 2.783, 16.361], [5.698, 1.464, 17.148]]}, "structure_after_r2SCAN": {"cell_angstrom": [10.5, 10.5, 30.0], "elements": "O O Si O O O O O O O Si O O O Si Si O O Si Si O O Si Si O O Si O Si Si O Si Si Si Si Si O Si Si O Si O Si O O O O O Si O O O O O O Si O O O O O O O Si O O Si O O O O O O Hf Hf Hf O O O Hf O O O O O Hf O O O Hf Hf Hf O O O Hf O O O O O Hf O O O O O O O Hf O O O O Hf O Hf O O Hf Hf O O O Hf O O O O O Hf O Hf Hf Hf Hf O Hf O O O Hf O Hf Cs Dy Dy Dy O Cs O O Dy O Dy O O O O O O Dy", "tags": "101000101101001011110110100000111000111111111010111100001000001000010111221122212111221111121222212112122121221211111212211122222221111211122221111111111111111111", "positions_angstrom": [[8.424, 8.908, 10.275], [10.096, 2.97, 6.361], [0.892, 9.565, 11.518], [10.276, 7.886, 8.484], [8.275, 9.634, 7.841], [0.673, 5.413, 7.603], [8.515, 5.396, 10.421], [6.567, 9.819, 5.696], [1.195, 6.194, 9.995], [1.662, 1.295, 15.079], [7.968, 6.648, 6.71], [5.786, 8.862, 14.656], [10.433, 0.871, 7.906], [6.603, 4.826, 8.702], [6.452, 8.307, 13.299], [10.237, 1.318, 6.351], [4.026, 3.356, 13.302], [8.299, 2.895, 11.016], [7.134, 3.261, 12.128], [1.558, 5.03, 11.095], [8.426, 7.992, 5.854], [3.717, 1.673, 11.249], [7.361, 3.513, 15.162], [3.906, 7.888, 8.26], [3.909, 6.598, 11.13], [9.047, 0.356, 5.726], [1.273, 0.52, 8.736], [5.052, 3.951, 6.88], [8.095, 9.594, 6.228], [8.754, 8.41, 8.793], [6.374, 6.962, 10.413], [4.969, 7.698, 10.846], [3.13, 2.562, 10.038], [2.573, 0.771, 6.197], [4.541, 2.48, 7.331], [5.128, 10.182, 6.361], [2.19, 9.539, 12.382], [3.26, 1.352, 15.134], [9.097, 9.093, 11.761], [7.938, 8.883, 12.852], [6.905, 5.463, 10.194], [5.389, 8.718, 12.069], [4.481, 2.01, 12.656], [2.768, 4.072, 10.442], [1.95, 5.425, 12.574], [2.347, 10.496, 7.632], [6.094, 2.015, 12.269], [4.578, 6.407, 8.111], [9.337, 3.977, 10.336], [0.202, 4.079, 11.15], [8.758, 3.587, 16.022], [6.263, 4.487, 11.381], [7.896, 7.128, 8.279], [5.435, 1.147, 7.043], [3.135, 2.264, 6.535], [9.962, 4.317, 7.323], [9.987, 10.465, 11.877], [4.354, 2.448, 8.938], [2.32, 7.533, 8.021], [6.473, 6.124, 6.353], [8.878, 5.3, 6.6], [1.109, 0.936, 5.516], [4.365, 8.612, 9.641], [0.96, 6.769, 8.496], [9.624, 3.639, 8.77], [4.681, 8.892, 7.246], [5.628, 5.337, 7.504], [1.813, 1.895, 9.39], [3.78, 10.468, 5.437], [10.445, 8.16, 11.735], [4.048, 0.858, 13.727], [1.117, 9.926, 9.913], [5.852, 5.335, 22.022], [7.107, 1.833, 23.604], [8.392, 3.669, 18.605], [5.951, 1.783, 19.937], [8.575, 5.337, 22.209], [5.853, 1.834, 22.021], [5.815, 0.084, 23.978], [3.43, 7.299, 18.697], [5.813, 7.09, 23.978], [2.114, 9.056, 18.317], [1.729, 8.437, 15.453], [3.859, 6.812, 14.325], [0.56, 3.586, 23.97], [9.691, 7.086, 22.496], [4.181, 6.841, 16.756], [4.788, 0.134, 20.461], [7.186, 3.481, 20.143], [1.62, 10.007, 16.709], [5.863, 6.71, 15.667], [7.109, 8.832, 23.604], [6.686, 2.07, 15.26], [3.327, 1.836, 22.218], [5.855, 8.831, 22.02], [9.69, 3.586, 22.496], [0.561, 0.085, 23.971], [2.028, 7.025, 20.245], [8.577, 8.835, 22.21], [4.706, 3.473, 20.441], [9.828, 6.931, 20.267], [4.439, 7.088, 22.508], [9.926, 3.648, 20.328], [8.256, 7.084, 24.026], [3.002, 3.586, 24.03], [7.492, 7.293, 16.576], [5.814, 3.588, 23.979], [1.923, 3.775, 19.533], [8.254, 3.586, 24.022], [1.852, 8.834, 23.603], [7.267, -0.131, 19.595], [0.56, 7.085, 23.971], [4.85, 8.791, 18.334], [10.173, 0.285, 20.089], [5.744, 5.186, 19.855], [4.152, 5.115, 18.557], [8.94, 0.274, 18.449], [0.603, 5.33, 22.014], [7.103, 7.229, 19.773], [1.853, 5.333, 23.602], [7.108, 5.336, 23.603], [1.631, 6.387, 17.933], [10.254, 0.247, 16.774], [7.05, 5.162, 18.259], [9.69, 0.086, 22.498], [3.325, 8.838, 22.218], [3.001, 0.086, 24.033], [3.326, 5.337, 22.216], [0.6, 1.834, 22.016], [8.256, 0.084, 24.025], [4.441, 0.086, 22.509], [7.387, 1.77, 18.052], [8.405, 6.913, 18.371], [0.742, 2.16, 19.84], [5.917, 8.905, 19.94], [4.441, 3.588, 22.506], [9.306, 8.776, 18.349], [3.238, 3.334, 17.97], [1.858, 1.647, 18.065], [0.602, 8.831, 22.016], [8.573, 1.835, 22.209], [1.854, 1.835, 23.602], [2.999, 7.086, 24.031], [0.768, 5.522, 19.722], [9.526, 6.228, 14.151], [3.429, 8.946, 14.099], [4.207, 5.394, 12.832], [2.299, 6.189, 15.932], [7.786, 3.708, 13.513], [6.421, 0.506, 9.868], [9.872, 2.214, 18.334], [6.342, 4.774, 15.413], [0.311, 2.524, 16.366], [6.5, 6.715, 13.511], [0.584, 8.664, 19.829], [9.686, 5.28, 18.266], [4.67, 7.046, 20.35], [3.578, -0.09, 15.93], [1.936, 4.033, 16.489], [4.759, 2.002, 18.346], [4.018, 2.425, 16.024], [5.664, 0.958, 16.719]]}, "notes_on_the_results": {"known_limit": "Where our DFT code holds a lanthanide's 4f shell in the core, it uses pslibrary's PAW files with an added f projector. That projector was set by agreement with VASP, so a repeat in VASP isn't wholly independent. "}, "run_times": ["melt and quench of 2 cells with the learned potential PET-MAD, 64 runs (162 atoms): 1,912 to 5,877 s each on 4 vCPUs (AMD EPYC, Intel Xeon).", "r²SCAN relaxation in our DFT code, 126 runs (162 atoms): 134 to 1,678 s each on 16 vCPUs (AMD EPYC, Intel Xeon).", "HSE06 single point in our DFT code, 4 runs (162 atoms): 499 to 772 s each on 16 vCPUs (AMD EPYC)."]}